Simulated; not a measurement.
{"material": "amorphous Ge₃₆Te₆₄", "family": "selector and phase-change alloys", "design": {"base": "Ge", "second": "Te", "second_percent": 64, "third": null, "third_percent": 0, "fourth": null, "fourth_percent": 0}, "nominal_atomic_percent": {"Ge": 36.0, "Te": 64.0}, "method": "One cell of this glass, which learned potentials quenched from the melt and DFT then relaxed. One cell's values scatter about the glass's. The melts were cooled under a load, which was chosen to bring six trial glasses near their measured densities. So fast a quench leaves more disorder than a real glass has, and the composition may really crystallise or unmix. VASP then calculated the cells in r²SCAN+rVV10 at one k-point, without spin. A cell counts as relaxed if no force is over 0.15 eV/Å. A learned potential proposes how the ions follow a strain or a field, and directions in which it slides are pinned. That can leave one cell's modulus a fifth too high. The moduli are Voigt's averages, an upper bound. Neighbours are counted within 0.4 Å of the sum of their covalent radii but not across four-membered rings, and their means are over the atoms. The mean bond length averages each kind of bond's median. The formation energy is from the elements' crystals and molecules, whose runs had their own cutoff and k-meshes, with no correction. The electrons' responses are plain r²SCAN's. The spectrum is of independent electrons on a finer mesh, with the empty bands raised by HSE06's shift. Tauc's line is fitted where α is 100,000 to 400,000 per cm. The index is at 1550 nm, from that spectrum alone. The index leaves out the defects' absorption, below the Tauc gap or under 0.25 eV in r²SCAN. A nearly gapless cell's index can be a fifth from the others'.", "check_against_measurements": {"summary": "Against measurements on chalcogenide films and glasses, this method's mean error, and its root-mean-square error in a change, were: density 3% low and 4% (32 cases, and 1 with no value); Young's modulus 14% low and 20% (32 cases); index 7% high and 11% (18 cases); dielectric constant κ 4% high and 24% (8 cases, and 2 with no value); Tauc gap 22% low and 29% (27 cases). Over amorphous materials of all sorts, they were 1% high and 2% for 50 bond lengths, and 1% high and 13% for 53 coordination numbers. Between like materials the Tauc gap did no better than predicting no change. There were too few cases to judge dielectric constant κ. No formation energy or thermal conductivity was compared.", "properties": {"density": {"bar": "met", "least_change_taken_as_resolved": "10%"}, "Young's modulus": {"bar": "missed, with an error in a change of 20%, against a bar of 13% and 44% for predicting no change", "least_change_taken_as_resolved": "22%"}, "refractive index": {"bar": "missed, with an error in a change of 11%, against a bar of 3.5% and 22% for predicting no change", "least_change_taken_as_resolved": "13%"}, "mean bond length": {"bar": "missed, with an error in a change of 2.7% among films, against a bar of 2% and 22% for predicting no change", "least_change_taken_as_resolved": "4%"}, "mean coordination number": {"bar": "missed, with an error in a change of 13% (15% among films), against a bar of 10% and 69% for predicting no change", "least_change_taken_as_resolved": "17%"}}, "failed": {"Tauc gap, between like materials": "an error in a change of 29%, against a bar of 9% and 24% for predicting no change"}}, "atoms_in_the_cell": {"Ge": 36, "Te": 64}, "density_g_per_cm3": 5.268, "youngs_modulus_gpa": 19.463, "mean_coordination": 2.78, "mean_bond_length_angstrom": 2.667, "formation_energy_ev_per_atom": 0.063, "refractive_index": 4.135, "tauc_gap_ev": 0.46, "bulk_modulus_gpa": 15.995, "shear_modulus_gpa": 7.502, "hse06_gap_between_levels_at_gamma_ev": 0.364, "failures": ["It gave no response to a field. Its gap in r²SCAN is under 0.25 eV, which is too narrow for a finite field."], "structure_from_the_learned_potential": {"cubic_cell_side_angstrom": 14.866, "positions_angstrom": {"Ge": [[12.217, 4.713, 3.655], [4.083, 2.668, 10.043], [2.587, 4.164, 5.583], [14.42, 11.883, 6.834], [0.53, 10.99, 1.098], [10.512, 0.752, 12.359], [4.116, 4.968, 1.491], [7.88, 10.452, 1.498], [6.51, 14.306, 13.644], [14.816, 8.286, 7.754], [14.598, 2.349, 2.529], [4.841, 0.766, 6.125], [6.853, 13.219, 8.546], [0.551, 0.938, 6.038], [11.999, 5.949, 5.853], [14.615, 14.72, 1.922], [13.353, 10.764, 10.027], [8.793, 4.371, 12.373], [12.397, 14.461, 8.977], [9.218, 6.647, 3.595], [2.689, 13.143, 4.161], [13.415, 8.652, 13.473], [9.334, 14.45, 5.871], [12.475, 0.792, 6.801], [11.484, 11.275, 1.101], [0.713, 7.24, 3.168], [4.086, 2.136, 13.84], [4.403, 6.393, 9.859], [1.392, 4.944, 9.175], [6.95, 6.273, 0.403], [14.445, 10.873, 13.722], [12.384, 14.713, 13.812], [5.96, 9.614, 9.062], [12.224, 5.898, 11.141], [13.095, 8.152, 2.627], [7.484, 6.714, 7.414]], "Te": [[5.393, 12.553, 12.149], [8.434, 9.513, 9.935], [2.833, 4.924, 11.393], [1.768, 13.261, 0.983], [13.56, 10.803, 2.966], [6.597, 4.127, 1.868], [7.169, 1.248, 11.824], [4.516, 6.801, 14.527], [0.862, 9.286, 10.317], [14.742, 13.151, 9.209], [8.105, 12.244, 6.547], [8.099, 0.681, 3.826], [2.878, 6.586, 7.742], [1.783, 10.321, 7.131], [14.68, 6.482, 5.677], [11.784, 8.499, 11.425], [12.649, 9.892, 7.467], [5.569, 11.563, 1.839], [0.26, 1.558, 11.342], [2.284, 9.08, 1.033], [4.676, 11.839, 8.672], [0.264, 6.743, 13.415], [1.813, 2.503, 8.395], [10.469, 2.954, 13.9], [10.085, 4.928, 10.113], [5.092, 0.46, 0.666], [11.126, 8.188, 4.557], [6.644, 5.147, 9.338], [13.0, 4.884, 13.38], [8.77, 13.457, 14.686], [9.586, 8.172, 7.862], [0.022, 13.637, 4.41], [13.692, 5.393, 9.026], [6.033, 3.639, 12.801], [11.707, 13.527, 5.332], [8.227, 13.085, 10.806], [12.575, 12.306, 12.709], [8.671, 6.83, 13.451], [3.103, 0.806, 11.796], [9.645, 11.32, 3.141], [10.125, 4.825, 2.027], [12.283, 1.741, 10.533], [2.737, 14.239, 6.867], [1.672, 11.216, 12.234], [5.712, 14.228, 4.124], [8.714, 10.805, 13.908], [4.726, 8.603, 11.122], [1.96, 2.017, 3.956], [6.282, 0.867, 8.276], [2.64, 10.454, 4.489], [14.28, 5.127, 1.988], [5.697, 8.474, 6.731], [10.695, 12.517, 9.438], [4.08, 10.818, 14.415], [14.509, 1.375, 14.067], [5.114, 3.269, 5.569], [2.292, 3.425, 0.376], [11.581, 8.32, 0.458], [3.353, 6.114, 3.71], [9.937, 1.503, 7.491], [7.225, 8.014, 2.458], [8.265, 5.148, 5.504], [12.425, 2.169, 4.048], [12.04, 14.216, 1.501]]}}, "structure_relaxed_by_dft": {"cubic_cell_side_angstrom": 15.035, "positions_angstrom": {"Ge": [[12.652, 4.836, 3.771], [4.016, 2.868, 9.644], [2.453, 4.322, 5.355], [14.733, 12.081, 7.09], [0.358, 11.093, 1.231], [10.773, 0.51, 12.491], [4.103, 4.846, 1.25], [7.995, 10.514, 1.692], [6.669, 14.411, 13.705], [15.007, 8.476, 8.0], [0.161, 2.533, 2.018], [4.76, 0.957, 6.212], [6.94, 13.552, 8.559], [14.749, 1.675, 5.612], [12.256, 5.903, 6.055], [14.954, 14.965, 1.956], [13.386, 10.824, 10.237], [9.018, 4.227, 12.781], [12.636, 14.465, 9.013], [9.4, 6.707, 3.725], [2.638, 13.593, 4.6], [13.589, 8.529, 13.828], [9.279, 14.659, 5.784], [12.517, 0.567, 6.784], [11.579, 11.334, 1.269], [0.954, 7.514, 3.323], [4.1, 2.153, 13.532], [4.409, 6.641, 9.888], [1.325, 5.075, 9.232], [7.018, 6.225, 0.454], [14.522, 10.827, 13.967], [12.775, 14.522, 13.724], [5.99, 9.947, 9.312], [12.415, 5.689, 11.467], [13.407, 8.414, 2.988], [7.605, 7.058, 7.5]], "Te": [[5.458, 12.445, 12.512], [8.297, 9.291, 10.398], [2.94, 4.988, 11.364], [1.785, 13.262, 1.14], [13.585, 11.139, 3.167], [6.598, 4.008, 1.757], [7.336, 1.124, 11.791], [4.65, 6.737, 14.524], [0.722, 9.369, 10.63], [14.838, 13.145, 9.652], [7.929, 12.507, 6.44], [7.979, 1.027, 3.963], [2.793, 6.788, 7.822], [1.876, 10.494, 7.492], [14.849, 6.656, 5.935], [11.863, 8.251, 11.854], [12.885, 10.098, 7.463], [5.733, 11.755, 2.017], [0.281, 1.713, 11.116], [1.995, 9.098, 1.142], [4.737, 12.227, 8.948], [0.259, 6.596, 13.612], [1.622, 2.706, 8.224], [10.619, 2.618, 14.149], [10.222, 4.682, 10.475], [4.973, 0.475, 0.3], [11.314, 8.188, 4.818], [6.735, 5.519, 9.437], [13.243, 4.691, 13.739], [8.929, 13.587, 14.889], [9.678, 8.518, 8.192], [14.953, 14.185, 4.538], [13.738, 5.543, 9.182], [6.331, 3.599, 12.736], [11.608, 13.718, 5.139], [8.593, 13.353, 10.646], [12.459, 12.007, 12.879], [9.003, 6.646, 13.895], [3.12, 0.88, 11.378], [9.785, 11.281, 3.366], [10.395, 4.782, 2.318], [12.358, 1.6, 10.522], [2.747, 14.594, 7.131], [1.592, 11.313, 12.508], [5.545, 14.788, 4.007], [8.851, 10.924, 14.27], [4.565, 8.845, 11.231], [2.13, 2.155, 3.771], [6.418, 1.049, 8.224], [2.491, 10.878, 4.791], [14.569, 5.539, 2.048], [5.742, 8.821, 6.956], [10.829, 12.544, 9.228], [4.403, 10.958, 14.79], [0.229, 0.234, 13.543], [4.933, 3.534, 6.066], [2.24, 3.331, 0.014], [11.859, 8.344, 0.793], [3.454, 6.14, 3.44], [10.088, 1.388, 7.535], [7.338, 8.009, 2.495], [8.146, 5.382, 5.575], [12.86, 2.219, 3.697], [12.452, 14.305, 1.285]]}}, "run_times": ["melt and quench on a learned NEP in LAMMPS, and an anneal on PET-MAD-S 1.6, 6 runs (100 atoms): 639 to 1,162 s each on 4 vCPUs (Intel Xeon).", "r²SCAN+rVV10 relaxation in VASP, 6 runs (100 atoms): 771 to 2,084 s each on 16 vCPUs (AMD EPYC, Intel Xeon).", "r²SCAN response to a field in VASP, 2 runs (100 atoms): 3,195 to 4,160 s each on 16 vCPUs (AMD EPYC).", "r²SCAN+rVV10 force constants in VASP, 2 runs (100 atoms): 522 to 621 s each on 16 vCPUs (Intel Xeon).", "r²SCAN+rVV10 elastic constants in VASP, 6 runs (100 atoms): 755 to 1,809 s each on 16 vCPUs (AMD EPYC, Intel Xeon).", "HSE06 levels in VASP, 4 runs (100 atoms): 156 to 296 s each on 16 vCPUs (AMD EPYC, Intel Xeon).", "r²SCAN optical spectrum in VASP, 4 runs (100 atoms): 463 to 842 s each on 16 vCPUs (AMD EPYC, Intel Xeon).", "r²SCAN response to a field in VASP, with no result, 2 runs: 98 to 9,083 s each on 16 vCPUs (AMD EPYC)."]}